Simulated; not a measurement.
{"formula": "YPtGeSi", "space_group": "Cmcm", "property": "optical response and colour of a metal", "method": {"name": "r²SCAN", "program": "dft", "known_error": "In our tests on 21 metals, its reflectance near 633 nm missed the measured one by 4 percentage points in the median, but by 19 to 28 in copper, TiN and AuAl₂, and in an earlier test by 38 in VN."}, "notes": ["The spectrum is that of independent particles, without local fields or spin–orbit coupling. The free electrons' damping isn't calculated, but taken as 0.1 eV. The transitions between bands are smeared by 0.1 eV, and their lifetimes, which would smooth peaks and dips, are left out.", "A reflectance is a flat surface's at normal incidence, and the colour is that of its mirror reflection in daylight. They and ε are means over polarisations. The film is free-standing and has that mean ε, and the sunlight is AM1.5G. The sphere is far smaller than the wavelength, and a value for a range is a mean over photon energy.", "The lowest plasmon is taken as the first energy at which ε₁ rises through zero with an ε₂ under 2, or under 5 if that zero is sharp. The strongest peak of energy loss can lie far higher. Over 8 eV ε₁ often grazes zero, so the plasmon can be many eV wide, and another zero could have counted. Its energy hasn't been tested against measurement."], "values": {"unscreened_plasma_energy_of_free_electrons_eV": 4.65, "least_unscreened_plasma_energy_over_polarisations_eV": 3.55, "polarisation_of_plasmon_and_onset": "along a", "lowest_plasmon_eV": 17.22, "interband_onset_eV": null, "reflectance_percent": {"450 nm": 46, "550 nm": 48, "633 nm": 49, "650 nm": 49}, "permittivity_at_633_nm": {"ε1": 1.2, "ε2": 15}, "interband_ε2": {"0.5 eV": 49, "0.75 eV": 41, "1 eV": 33, "1.25 eV": 22, "1.5 eV": 17, "2 eV": 15, "3 eV": 13, "5 eV": 8.2}, "colour_CIELAB": {"L*": 75, "a*": 0, "b*": 2, "C*": 2}, "sunlight_absorbed_by_an_opaque_piece_percent": 43, "daylight_through_a_10_nm_film_percent": 29, "width_of_hyperbolic_range_eV": 0.0, "absorption_of_a_small_sphere_in_water_um2_per_um3": {"400 to 700 nm": 16, "700 to 1350 nm": 6.9}, "mean_interband_ε2_from_800_to_2500_nm": 32}, "structure": {"cell": {"a": 4.135, "b": 17.066, "c": 4.261}, "sites": [["Y", "4c", 0, 0.1074, 0.25], ["Pt", "4c", 0, 0.3201, 0.25], ["Ge", "4c", 0, 0.4638, 0.25], ["Si", "4c", 0, 0.7479, 0.25]], "relaxed_in": "r²SCAN", "starting_structure": "a guess, made by putting other elements into another crystal's structure, and relaxing or resizing it with learned potentials"}, "ground_state": {"method": "r²SCAN", "program": "dft", "energy_above_hull_meV_per_atom": 0, "magnetic_order": "none"}, "notes_on_the_results": {"notes": ["The free electrons' plasma energy is 4.65 eV (5.4 along a, 3.5 along b and 4.8 along c). The plasmon is given for light polarised along a, where the crystal conducts best. That polarisation's ε₁ first rises through zero at 1.51 eV, but with an ε₂ of 10 that is too damped to count as a plasmon. The lowest zero that is sharp, or has little loss, is the plasmon at 17.22 eV.", "For light polarised along a, the ε₂ of the transitions between bands is already over 1 at 0.3 eV, the lowest energy that is looked at, so no onset is given. A clear window, in which it stays under 1 just above the plasmon, is looked for only where the plasmon lies under 5 eV.", "At 633 nm, by axis, ε is 3.0 + 11i along a, 6.7 + 18i along b and −5.9 + 15i along c. Depending on the polarisation, it reflects 40% along a, 48% along b and 58% along c, a contrast of 18 points.", "The absorption of a small sphere of it in water has no strong, clear peak between 0.5 and 5 eV, but rises to 57 μm² per μm³ by 5 eV. The sphere's plasmon needs ε₁ near −3.5 and a small ε₂.", "From 1.23 eV to 4.22 eV, ε₁ is negative for one polarisation and positive for another, and that is the widest of several such stretches. But to count as hyperbolic it has to be larger in size than ε₂ in both, and no such range is 0.05 eV wide. Within that stretch it comes nearest at 1.76 eV, where ε is 1.8 + 12i along a, 6.9 + 18i along b and −9.6 + 15i along c."]}, "run_times": {"this_property": ["r²SCAN single point with independent-particle optics (8 atoms, 384 k-points, 65 empty bands): 15 min on 4 vCPUs (AMD EPYC)."]}}